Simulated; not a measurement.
{"property": "capture of carriers at a defect's level", "host": "monoclinic HfO₂", "formula": "HfO2", "space_group": "P2_1/c", "defect": "N on a site of O next to an interstitial F", "symbol": "N_O–F_i", "level": "(-1/-2)", "lies_on": "site 1 of O's 2 kinds (4 Hf at a mean 2.20 Å in the crystal)", "method": "Every value is calculated by DFT, and not measured, in our plane-wave PAW DFT code. Each is under its method's name: the screened hybrid HSE06; DD-r²SCAN, which is r²SCAN with a share of 1/ε∞ = 0.22 of unscreened exact exchange; the middle-range hybrid HISS; or plain r²SCAN, whose gap is too narrow. The cell has 144 sites, on r²SCAN's lattice, with one mean-value k-point and smooth cutoffs centred on 510 eV (HSE06 and HISS) and 570 eV (DD-r²SCAN and r²SCAN). Each charge's start came from a search of many sites, shapes and spins in r²SCAN and HSE06, on an earlier build. HSE06 relaxed those starts. To find two states that a downhill path joins, one charge's structure is then given the other charge and relaxed. Each method relaxed both states at those spins, and followed each along the line through the minima, with closed shells kept unpolarised. Lower electronic states were searched for at both minima's structures, and not at the other points. The points take a looser SCF tolerance than the default, which moved a test's energy by under 0.2 meV. Where the carrier leaves its orbital on the defect, the difference of the two curves is extended as a straight line. Levels have Kumagai and Oba's correction (Phys. Rev. B 89, 195205), and count from that method's own band edges. The ions beyond the cell are added, as a second vibration that a point charge displaces, to the relaxation energies, Huang–Rhys factors, light, barriers and cross-sections. Cross-sections follow Alkauskas, Yan and Van de Walle (Phys. Rev. B 90, 075202), on each method's anharmonic curves. All take HSE06's electron–phonon coupling with the bands within 26 meV of the edge, uncorrected for the cell's charge, and a point charge's Sommerfeld factor at HSE06's harmonic mean mass. That analysis is by our own code. There is no spin–orbit coupling, dispersion term, vibrational entropy or narrowing of the gap by vibrations.", "lab_check": {"result": "This kind missed most of the marks that were set before it was compared with measurements. Only its levels passed. The figures are HSE06's, mostly for Si, Ge and GaN, and no gate oxide or silicon nitride was checked.", "levels": "Passed in HSE06 and DD-r²SCAN, and missed in the other two. 55 of 57 were found, and missed by 0.13 eV on average (10% of the gap), and by up to 0.67. DD-r²SCAN's missed by 0.13, HISS's by 0.18 and r²SCAN's by 0.28. Differences within a host missed by 0.14 eV, which is 90% of their mean size, though those over 0.2 eV had the right sign in 93% of pairs. The only three in oxides (Ga₂O₃ and ZnO) were all about 0.4 eV too shallow (34 to 71% of their depth). HSE06's gaps of GaN and AlN are 8% too narrow, and the other hybrids' 5 to 16% too wide. Oxides' gaps may be further off.", "relaxation_energies": "Missed. 20 were too large by 0.17 eV on average (53% of the measured mean), as an offset and not a factor, and the other hybrids' were larger still. In GaN about 0.07 eV of that comes from how the measured ones are defined. Changes within a host were good to 28%, and those over 0.1 eV had the right sign in 96% of pairs. Ten phonon energies were 37% too low, largely as they leave out the ions beyond the cell.", "light": "Missed. All 16 energies were too low, by 0.45 eV on average (17%; DD-r²SCAN's missed by 12% and HISS's by 11%) and by up to 1.3 in ZnO, though changes over 0.2 eV within a host all had the right sign. Ten widths in GaN were within 11% on average, but their order was unreliable.", "cross_sections": "Missed badly. 30 of 44 got a value. The 16 that release under three times their relaxation energy were off by a median factor of 10, and by up to 10⁵. The other 14 were off by a median factor of about 6,000, and by up to 10¹⁰ or more, nearly all too low, as were all 7 at attractive centres.", "barriers": "Missed. The cross-sections' own had a value for only 11, which missed by 0.02 eV on average, or as much as their size. Of the 16 classical barriers on the curves, 8 were under 0.1 eV, and the rest were 0.12 to 2.3 eV. So a high barrier or a small cross-section here doesn't show that the real capture is slow."}, "known_error": "A random sample, of 69 levels of 25 defects, was repeated in HSE06 in a cell about twice as large, at one k-point. In gaps over 2 eV the levels moved by 0.3% of the gap on average, the relaxation energies by 1.5% of their mean and the barriers by 5% of theirs. In narrower gaps those were 1.3%, 7% and 27%, the last mostly in a few cases. Cross-sections typically moved under twofold, but at worst by over 10⁵ (in Ge). By the later, fuller set of those repeats, about one in nine distances between the minima, and one in seven Huang–Rhys factors, moved by 10% or more. Searching 26 crossings in all coordinates changed their barriers by about 20% of their mean, and lowered 5 by over 0.1 eV. In a small cell, VASP's HSE06 repeated 172 sums of the two relaxation energies to 0.3% of their mean in the wider gaps, and to 0.5% in the narrower. In one more it ended in another electronic state, and was 55% higher. A barrier that rests on an extended curve is rough. Searching 61 defects again, with three times the random moves, found a lower state at 7 of their 183 stable charges (4%).", "definitions": "Q is the mass-weighted distance along the straight line from the higher charge's minimum (x = 0) to the lower's (x = 1). A charge's relaxation energy is its energy at the other's structure above its own minimum. Its phonon energy is from the cell's curvature along Q about that minimum, and its Huang–Rhys factor counts the phonons in its relaxation. A barrier on the curves is the least classical energy at which the two states meet, with the carrier at its band's edge. Tunnelling or a crossing off the line can make a real activation energy far lower, and a repulsive centre's field adds to it. Marcus's is (released − λ)²/4λ, for the mean relaxation energy λ, where the two are within twofold. A capture is inverted if it releases more than the final charge's relaxation energy. Light's energies are vertical ones, between the level and that band's edge. They're given where they lie in the gap and both charges keep the carrier on the defect, and don't show that it glows. A width is at half height, for a Gaussian. It takes one vibration along the line for all those in the cell, and so is narrower than they would give wherever soft and stiff ones both take part. A cross-section is for direct capture by many phonons alone, into one final structure, and is the coefficient over √(3kT/m), with the density-of-states mass. It leaves out capture through excited or hydrogen-like states, other vibrations, Auger capture and light, so a real one can be far larger. The carrier is taken to be in its band, though many oxides trap holes by themselves. A host's atom between the sites, with an empty site beside it, has sometimes just swung aside by about 1 Å, with its bonds whole. A small v is a vacancy.", "notes_with_values_in_HSE06_unless_they_name_another_method": ["In this host HSE06 traps a hole with no defect, about 0.11 eV from its band's edge. So a defect binds one only by as much as its level is deeper than that.", "Some of these results are doubtful; see the notes after them."], "band_gap_eV": {"HSE06": 5.72, "DD-r²SCAN": 6.58, "HISS": 6.58, "r²SCAN": 4.59}, "level_above_valence_band_eV": {"HSE06": 1.66, "DD-r²SCAN": 2.2, "HISS": 2.31, "r²SCAN": 0.98}, "distance_between_the_minima_u½Å": {"HSE06": 3.18, "DD-r²SCAN": 3.26, "HISS": 3.33, "r²SCAN": 2.97}, "longest_move_of_an_atom_Å": {"HSE06": 0.19, "DD-r²SCAN": 0.19, "HISS": 0.2, "r²SCAN": 0.17}, "part_of_each_relaxation_energy_from_ions_beyond_the_cell_eV": 0.28, "states": [{"charge": -1, "net_spin_μB": 1, "structure_in_HSE06": "One F lies between the sites, with 3 Hf at 2.13 to 2.55 Å and 6 O at 2.26 to 2.62 Å. One N lies on a 4-fold site of O, with 4 Hf at 2.15 to 2.49 Å and 6 O at 2.64 to 2.78 Å. Those two atoms are 3.08 Å apart.", "relaxation_is_a_rough_one_from_an_extended_curve_in": "r²SCAN", "relaxation_energy_eV": {"HSE06": 1.12, "DD-r²SCAN": 1.21, "HISS": 1.3, "r²SCAN": 0.94}, "phonon_energy_meV": {"HSE06": 26, "DD-r²SCAN": 27, "HISS": 27, "r²SCAN": 26}, "Huang_Rhys_factor": {"HSE06": 35.0, "DD-r²SCAN": 38.0, "HISS": 41.0, "r²SCAN": 29.0}}, {"charge": -2, "net_spin_μB": 0, "structure_in_HSE06": "One F lies between the sites, with 3 Hf at 2.14 to 2.53 Å and 6 O at 2.26 to 2.63 Å. One N lies on a 4-fold site of O, with 4 Hf at 2.11 to 2.18 Å and 3 O at 2.59 to 2.68 Å. Those two atoms are 3.18 Å apart.", "relaxation_energy_eV": {"HSE06": 1.33, "DD-r²SCAN": 1.39, "HISS": 1.46, "r²SCAN": 1.2}, "phonon_energy_meV": {"HSE06": 32, "DD-r²SCAN": 32, "HISS": 32, "r²SCAN": 31}, "Huang_Rhys_factor": {"HSE06": 36.0, "DD-r²SCAN": 38.0, "HISS": 40.0, "r²SCAN": 32.0}}], "electron_capture": {"reaction": "N_O–F_i(-1) + e⁻ → N_O–F_i(-2)", "centre": "repulsive", "energy_released_eV": {"HSE06": 4.06, "DD-r²SCAN": 4.38, "HISS": 4.27, "r²SCAN": 3.6}, "Marcus's_barrier_eV": {"HSE06": 1.63, "DD-r²SCAN": 1.82, "HISS": 1.51, "r²SCAN": 1.5}, "emitted_light_eV": {"HSE06": 2.73, "DD-r²SCAN": 2.99, "HISS": 2.8, "r²SCAN": 2.41}, "its_width_at_0_K_eV": {"HSE06": 0.55, "DD-r²SCAN": 0.56, "HISS": 0.57, "r²SCAN": 0.53}, "absorbed_light_that_frees_the_carrier_eV": {"HSE06": 5.18, "DD-r²SCAN": 5.6, "HISS": 5.57}, "doubts_on_the_cross_section": "In HSE06 the capture releases over three times its relaxation energy, where one vibration gives far too little, and other routes usually take over.", "direct_multiphonon_cross_section_at_300_K_cm²": {"HSE06": "under 1e-24", "DD-r²SCAN": "under 1e-24", "HISS": "under 1e-24", "r²SCAN": "under 1e-24"}, "in_HSE06": {"coupling_eV_per_u½Å": 0.013, "coupling_taken_at": "N_O–F_i(-2)", "Sommerfeld_factor_at_300_K": 0.009}}, "hole_capture": {"reaction": "N_O–F_i(-2) + h⁺ → N_O–F_i(-1)", "centre": "attractive", "energy_released_eV": {"HSE06": 1.66, "DD-r²SCAN": 2.2, "HISS": 2.31, "r²SCAN": 0.98}, "barrier_rests_on_an_extended_curve_in": "HSE06 and r²SCAN", "barrier_on_the_curves_eV": {"HSE06": 0.09, "r²SCAN": 0.0}, "Marcus's_barrier_eV": {"HSE06": 0.04, "DD-r²SCAN": 0.15, "HISS": 0.16, "r²SCAN": 0.0}, "emitted_light_eV": {"HSE06": 0.54, "DD-r²SCAN": 0.98, "HISS": 1.01}, "its_width_at_0_K_eV": {"DD-r²SCAN": 0.5, "HISS": 0.52}, "absorbed_light_that_frees_the_carrier_eV": {"HSE06": 2.99, "DD-r²SCAN": 3.59, "HISS": 3.77, "r²SCAN": 2.18}, "doubts_on_the_cross_section": "With the coupling at N_O–F_i(-2) instead, HSE06 gives 6.5e-17 cm². A value over 1.4e-14 cm² passes what s-wave scattering allows at 300 K, so it only shows that the capture is very fast.", "direct_multiphonon_cross_section_at_300_K_cm²": {"HSE06": 2.2e-14, "DD-r²SCAN": 3.1e-16, "HISS": 3.9e-16, "r²SCAN": 1.7e-13}, "its_range_among_the_hybrids_in_decades": 1.9, "in_HSE06": {"coupling_eV_per_u½Å": 0.012, "coupling_taken_at": "N_O–F_i(-1)", "Sommerfeld_factor_at_300_K": 30.0, "coefficient_at_300_K_cm³_per_s": 1.5e-07, "cross_section_cm²": {"150 K": 2.8e-14, "450 K": 2.2e-14}, "its_activation_energy_near_300_K_eV": 0.0}}, "agreement_between_methods": {"the_level_lies": {"in the gap's lower half": "HSE06, DD-r²SCAN, HISS and r²SCAN"}, "the_lower_barrier_on_the_curves_is": {"the hole's": "HSE06, DD-r²SCAN, HISS and r²SCAN"}, "the_electron's_capture_is": {"inverted": "HSE06, DD-r²SCAN, HISS and r²SCAN"}, "the_hole's_capture_is": {"inverted": "HSE06, DD-r²SCAN, HISS and r²SCAN"}, "range_of_λ_among_the_hybrids_as_percent_of_its_mean": 12}, "atoms_in_HSE06": {"orbital_that_takes_the_carrier": "By Löwdin's projections at x = 0.5 and one k-point, which can make like atoms differ, it has 60% on N1 (mostly p) and 7% on Hf6 (mostly d), and 2% on the half of the atoms that is furthest from the defect.", "bonds_and_near_distances_that_change_most_Å_from_-1_to_-2": ["Hf6–N1 2.495 → 2.184", "Hf7–O7 2.277 → 2.176", "Hf6–O9 2.021 → 2.112", "Hf3–N1 2.206 → 2.130", "Hf2–O7 2.318 → 2.388", "O8–Hf6 2.110 → 2.174"], "columns": "atom | place at x = 0, in Å from the defect's middle | move to x = 1, in Å | moments at x = 0 and 1, in μB | Bader charges likewise", "nearest_atoms": ["F1 | -1.42 0.57 -0.12 | 0.00 0.00 -0.01 | 0.00 0.00 | -0.81 -0.81", "Hf1 | -2.35 0.55 1.79 | 0.00 0.00 0.00 | 0.00 0.00 | 2.79 2.78", "Hf2 | 0.83 0.97 -1.25 | 0.02 -0.08 0.06 | 0.02 0.00 | 2.74 2.73", "Hf3 | 3.14 -1.60 -0.81 | -0.04 0.03 0.05 | 0.02 0.00 | 2.73 2.71", "Hf4 | 0.48 -2.07 1.47 | 0.04 0.05 -0.05 | 0.01 0.00 | 2.73 2.72", "Hf5 | -1.88 -1.53 -0.72 | 0.00 -0.01 0.00 | 0.00 0.00 | 2.79 2.78", "O1 | -0.52 -0.50 -1.88 | 0.00 -0.03 0.00 | 0.02 0.00 | -1.33 -1.34", "O3 | -3.14 2.10 0.46 | 0.00 0.00 0.00 | 0.00 0.00 | -1.39 -1.39", "O4 | -3.61 -0.51 0.22 | 0.00 0.00 0.00 | 0.00 0.00 | -1.40 -1.41", "Hf6 | 2.75 0.58 1.89 | -0.08 -0.05 -0.09 | 0.06 0.00 | 2.75 2.72", "O7 | 2.06 1.96 0.45 | 0.04 0.12 0.02 | 0.05 0.00 | -1.40 -1.41", "Hf7 | 3.13 3.56 -0.78 | -0.01 0.00 0.01 | 0.00 0.00 | 2.77 2.77"]}, "curves_in_HSE06": {"columns": "x | Q in u½Å | the cell's energy in eV above its own minimum, of N_O–F_i(-1) | of N_O–F_i(-2). Brackets mark a point that the curve leaves out, as one charge's electrons are changing their state there or before it, and a dash one that wasn't obtained.", "points": ["-1.77 | -5.61 | 2.604 | 6.844", "-1.30 | -4.12 | 1.402 | 4.885", "-0.85 | -2.70 | 0.600 | 3.280", "-0.41 | -1.30 | 0.139 | 1.982", "0.00 | 0.00 | 0.000 | 1.046", "0.25 | 0.79 | 0.052 | 0.607", "0.50 | 1.59 | 0.210 | 0.280", "0.75 | 2.38 | 0.473 | 0.073", "1.00 | 3.18 | 0.841 | 0.000", "1.67 | 5.31 | – | 0.628", "1.98 | 6.28 | – | 1.434", "2.27 | 7.21 | – | 2.643"]}, "host_crystal": {"primitive_cell_Å": ["5.1136 0.0000 -0.0068", "0.0000 5.1816 0.0000", "-0.8647 0.0000 5.2237"], "supercell_matrix": [[-1, 2, -1], [1, 2, 1], [2, -1, -1]], "nearest_image_Å": 12.4, "means_over_directions_in_r²SCAN": {"optical_permittivity": 4.55, "static_permittivity": 17.6, "mean_longitudinal_optical_phonon_meV": 83}, "masses_of_one_band_and_valley_in_HSE06": {"electron": {"density_of_states": 1.6, "harmonic_mean": 1.3}, "hole": {"density_of_states": 3.1, "harmonic_mean": 2.7}}}, "notes_on_the_results": {"notes_with_values_in_HSE06_unless_they_name_another_method": ["This N_O–F_i(-1) lies 0.46 eV above the lowest that was found at that charge, which lies on site 2 of O's 2 kinds (3 Hf at a mean 2.08 Å in the crystal). The level between the two charges' lowest states, which needs a change of site, is at 2.12 eV from the valence band's edge.", "N_O–F_i(-1) is never the lowest charge (a negative U), by at least 0.36 eV: 0 and -2 are equal at 2.49 eV from the valence band's edge, though their lowest states and its own aren't all on one kind of site.", "In the search for starts this pair at -2 lay above its separated parts at every Fermi level, so there it isn't bound, and would last only while they can't move."]}, "run_times": ["HSE06 relaxation and search for lower electronic states in our DFT code, 4 runs (145 atoms): 29 to 40 s each on one H100.", "HSE06 in our DFT code: both charges' relaxations, the points of both curves, and the searches for lower electronic states (145 atoms): 252 s on one H100.", "HSE06 relaxation of the perfect supercell, and band edges in the primitive cell, in our DFT code (144 atoms): 19 s on one H200.", "HSE06 electron–phonon couplings with the band edges in our DFT code (145 atoms): 184 s on one H100.", "DD-r²SCAN in our DFT code: both charges' relaxations, the points of both curves, and the searches for lower electronic states (145 atoms): 353 s on one H100.", "DD-r²SCAN relaxation of the perfect supercell, and band edges in the primitive cell, in our DFT code (144 atoms): 26 s on one H200.", "HISS in our DFT code: both charges' relaxations, the points of both curves, and the searches for lower electronic states (145 atoms): 332 s on one H100.", "HISS relaxation of the perfect supercell, and band edges in the primitive cell, in our DFT code (144 atoms): 49 s on one H200.", "r²SCAN in our DFT code: both charges' relaxations, the points of both curves, and the searches for lower electronic states (145 atoms): 1,292 s on 32 vCPUs (AMD EPYC 9755).", "r²SCAN relaxation of the perfect supercell, and band edges in the primitive cell, in our DFT code (144 atoms): 21 s on 32 vCPUs (AMD EPYC)."]}